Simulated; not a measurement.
{"formula": "Fe2O3", "space_group": "Cmcm", "property": "refractive index and optical absorption", "method": {"name": "r²SCAN+U by independent particles, moved to HSE06's gap, without excitons, local fields, phonons or spin–orbit coupling", "program": "dft", "known_error": "We have no test on magnets, and in our tests on 54 other crystals with direct gaps over 1.2 eV, it missed the refractive index measured below the gap by 3% on average."}, "notes": ["In a magnet one shift for all transitions is crude, and those within an ion's own shell, which colour many such crystals, are missing.", "The onsets share the error of HSE06's gap. In our tests on 44 magnetic insulators of 3d metals, HSE06 missed the measured gap, mostly an edge of absorption, by 0.7 eV on average, and was usually too wide.", "Coordinates of k are in the reciprocal axes of the conventional cell.", "The remaining notes are on the crystal's structure and ground state.", "In our tests on oxides, the gap in r²SCAN with a U missed measured ones by 0.5 eV on average, and was about as often too wide as too narrow.", "r²SCAN+U can choose the wrong magnetic order, or give one to a crystal that really has none."], "structure": {"cell": {"a": 2.816, "b": 9.438, "c": 7.19}, "sites": [["Fe", "4a", 0, 0, 0], ["Fe", "4c", 0, 0.2461, 0.25], ["O", "4c", 0, 0.8963, 0.25], ["O", "8f", 0, 0.3616, 0.5761]], "relaxed_in": "r²SCAN+U (U = 2.5 eV on Fe)", "starting_structure": "a calculated one from the Materials Project"}, "values": {"refractive_index_at_long_wavelengths": 2.58, "electronic_permittivity": 6.65, "refractive_index_at_589_nm": 2.83, "refractive_index_at_589_nm_by_polarisation": {"along a": 3.01, "along b": 2.74, "along c": 2.72}, "birefringence_at_long_wavelengths": 0.231, "birefringence_at_589_nm": 0.295, "abbe_number": null, "onset_of_direct_absorption_at_1_per_μm_eV": 2.77, "onset_above_band_gap_eV": 0.47, "onset_of_direct_absorption_at_10_per_μm_eV": 3.13, "direct_absorption_at_589_nm_per_μm": 0, "efficiency_of_an_ideal_solar_cell_0.5_μm_thick_by_direct_absorption_percent": 6.6}, "measured": ["Measured on Fe2O3 (R-3c): electronic permittivity 7 (single crystal, in the basal plane, infrared reflectivity).", "Measured on Fe2O3 (α, R-3c): electronic permittivity 7 (in the basal plane, 298 K, infrared-active phonon modes).", "Measured on Fe2O3 (hematite, R-3c): refractive index 3.22 (at 589 nm).", "Measured on Fe2O3 (hematite, R-3c): refractive index 2.988 (in the basal plane).", "Measured on Fe2O3 (hematite, R-3c): refractive index 2.94 (single crystal, at 589 nm, along c, relative to air).", "Measured on Fe2O3 (R-3c): refractive index 3 (approximate).", "Measured on Fe2O3 (hematite, R-3c): refractive index 3.042 (single crystal, at 656 nm, in the basal plane, relative to air).", "Measured on Fe2O3 (hematite, R-3c): refractive index 2.93 (at 589 nm, along c).", "Measured on Fe2O3 (hematite, R-3c): refractive index 3.04 (at 589.3 nm).", "Measured on Fe2O3 (hematite, R-3c): refractive index 2.9 (at 759 nm, in the basal plane).", "Measured on Fe2O3 (hematite, R-3c): refractive index 2.94 (single crystal, at 589 nm, along c, 298 K).", "Measured on Fe2O3 (hematite, R-3c): size of the birefringence 0.28 (at 589 nm, approximate).", "Measured on Fe2O3 (haematite, R-3c): size of the birefringence 0.28 (at 589 nm)."], "ground_state": {"method": "r²SCAN+U", "program": "dft", "energy_above_hull_meV_per_atom": 176, "magnetic_order": "ferrimagnetic"}, "notes_on_the_results": {"notes": ["Every transition is moved up by 0.76 eV, which makes the least direct gap 2.64 eV, as in HSE06. The band gap in HSE06 is 2.30 eV, and without phonons nothing is absorbed between the two.", "The transition across r²SCAN+U's least direct gap, at the zone-boundary point k = (0, 1, 0), is weak: its Kane energy 2|p|²/m is 0.25 eV, as a mean over polarisations (0.71 along a, 0.00 along b and 0.04 along c). That is summed over the 3 transitions within about 0.03 eV of the lowest. The first transition at that point whose mean Kane energy is 1 eV or more lies 1.04 eV higher.", "Some polarisation reaches 1 per μm at 2.71 eV, and at 3.03 eV all of them do, a spread of 0.33 eV. By axis, it is first reached at 2.71 eV along a, 3.03 eV along b and 2.82 eV along c.", "Up to 10 eV, the mean ε₂, smoothed, has peaks of 13 at 4.0 eV and 8.0 at 5.9 eV.", "The mean index rises by 0.2682 from 656 to 486 nm, for an Abbe number of 6.8, which doesn't count, since the crystal absorbs at or near those wavelengths.", "Sunlight (AM1.5G) offers 8.9 mA/cm² above the band gap of 2.30 eV, of which a film 500 nm thick on a mirror, with no reflection at its front, absorbs 3.6 by direct transitions. With only the radiative loss of a perfect absorber with that gap, a film's efficiency would be 6.6%. With so indirect a gap a real film also absorbs with a phonon's help, as silicon does, and could be far more efficient.", "The remaining notes are on the crystal's structure and ground state.", "The crystal lies 176 meV per atom above another structure of this formula, a measured one (COD 2101167) in space group R-3c.", "Its opposed Fe moments are equal, as in an antiferromagnet, and it counts as ferrimagnetic only because no symmetry relates their sites."]}, "run_times": {"this_property": ["HSE06 single point with band energies (10 atoms, 96 k-points, bands at 4 k-points, spin-polarised): 20 s on 16 vCPUs (AMD EPYC).", "r²SCAN+U single point with independent-particle optics, 2 runs (10 atoms, 432 k-points, spin-polarised): 49 s (1 k-point for the optics, 34 empty bands) and 9.9 min (45 empty bands) on 4 vCPUs (AMD EPYC).", "Together these used 48 vCPU-minutes."]}}